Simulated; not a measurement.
{"formula": "Cd3Se2S", "space_group": "Cc", "property": "point defect", "of": {"defect": "Li on Cd's site", "site": ["Cd", "4a", 0, 0.0779, 0]}, "method": {"name": "r²SCAN+rVV10 supercell at one k-point, searched from several starting structures in PBEsol, corrected for its size, and set against HSE06's band edges", "program": "VASP 6.6.1, with our DFT code for the band edges and the permittivity, and pydefect 0.10.1 for the correction", "known_error": "Twenty-four acceptors' levels were 0.26 eV from measured ones on average, and mostly too deep; formation energies were 0.5 eV off for Schottky and Frenkel pairs, nearly all in halides, and a like calculation of neutral oxygen vacancies was 0.8 eV off."}, "notes": ["Only the nearest neighbours are listed, so longer bonds may be left out.", "The remaining notes are on the crystal's structure and ground state.", "The gap in r²SCAN+rVV10 is typically 20 to 30% too narrow, by our tests."], "structure": {"cell": {"a": 7.366, "b": 12.766, "c": 7.362, "beta": 109.42}, "sites": [["Cd", "4a", 0, 0.0779, 0], ["Cd", "4a", 0.0025, 0.2439, 0.5121], ["Cd", "4a", 0.0154, 0.4163, 0.0131], ["Se", "4a", 0.3802, 0.084, 0.1332], ["Se", "4a", 0.3814, 0.2524, 0.6327], ["S", "4a", 0.3809, 0.4185, 0.1338]], "relaxed_in": "r²SCAN+rVV10", "starting_structure": "a calculated one from the Alexandria database"}, "values": {"host_band_gap_eV": 1.69, "stable_charges": [0, -1], "transition_levels": [{"charges": "0/-1", "above_valence_band_eV": 0.08, "below_conduction_band_eV": 1.61, "kind": "shallow acceptor"}], "formation_energy_with_fermi_level_at_valence_band_top_eV": {"+1": 1.55, "0": 1.23, "-1": 1.3}, "formation_energy_with_fermi_level_in_mid_gap_eV": 0.46, "growth_for_these_energies": {"favours_the_defect": "most", "chemical_potentials_from_elements_at_0_K_eV": {"Li": -2.21, "Cd": -1.45}, "in_equilibrium_with": ["elemental Se", "solid CdSe from the Materials Project", "solid Li₂S from the Materials Project"]}}, "ground_state": {"method": "r²SCAN+rVV10", "program": "our DFT code", "energy_above_hull_meV_per_atom": 3, "magnetic_order": "none"}, "notes_on_the_results": {"notes": ["Charges from +1 to −1 were calculated, in a supercell of 48 atoms whose images lie 11.2 Å apart. There, at one mean-value k-point, away from Γ, VASP relaxed ten defect structures with PBEsol, and then, with r²SCAN+rVV10, the best at each charge that the defect held. A relaxation stops, often at its first step in the second functional, once it is predicted to gain under 4 meV more in the first or 8 meV in the second, and that gain is counted. One that runs out of steps may have up to 50 meV left. The size correction (after Kumagai and Oba) uses a static permittivity of 9.6. Of three sites it is on the one that is lowest at a charge of −1, by 0.04 and 0.05 eV in PBEsol. Its other charges were started only there, and on another site its levels may differ.", "Aligned by the mean electrostatic potential, HSE06's valence-band top lies 0.29 eV below r²SCAN+rVV10's, and its conduction-band bottom 0.25 eV above r²SCAN+rVV10's, whose gap is 1.14 eV with the supercell's settings. Unless it is said below, a deep level stays put while those edges move, so its depth changes by that edge's shift.", "The level (0/−1) is shallow: no deeper state of its hole was found by a search that began in PBEsol, and a hydrogen-like model with a calculated band mass of 0.54 free-electron masses binds it by roughly 0.079 eV. No positive state was found to be stable in the gap (though the crossing (+1/−1) lies only 0.12 eV inside the valence band).", "At a charge of −1, it has 2 S at 2.44 Å and 2 Se at 2.56 Å, where Cd had 2 S at 2.54 Å and 2 Se at 2.64 Å.", "At a charge of +1 it or the atoms near it can rearrange, but the best such structure that was found misses being stable by 0.32 eV where it comes nearest: it has 2 S at 2.42 Å and 2 Se at 2.43 Å, where Cd had 2 S at 2.54 Å and 2 Se at 2.64 Å, and lies 0.4 Å off the site, and 2 S atoms have moved 1.0 to 1.2 Å off their sites.", "These energies put the crystal 3 meV per atom above its competing phases of other formulas, which is within the functional's error, so it is taken as level with them, which narrows the chemical potentials' range or fixes them.", "With the Fermi level less than 0.38 eV below the conduction-band bottom its energy is below zero, so it would form until it had pushed the Fermi level back."]}, "run_times": {"this_property": ["Our DFT code, r²SCAN single point, 2 runs (12 atoms): 14 s (3×3×3 k-mesh) and 37 s (5×5×5 k-mesh) on 4 vCPUs (AMD EPYC).", "Our DFT code, r²SCAN single point with band energies (12 atoms, 3×3×3 k-mesh, bands at 78 k-points): 16 s on 16 vCPUs (AMD EPYC).", "Our DFT code, r²SCAN single point with band energies, 2 runs (12 atoms): 17 s (4×4×4 k-mesh, bands at 4 k-points) and 18 s (3×3×3 k-mesh, bands at 11 k-points) on 4 vCPUs (AMD EPYC).", "Our DFT code, HSE06 single point with band energies (12 atoms, 60 k-points, bands at 1 k-point): 3.4 min on 16 vCPUs (AMD EPYC).", "Our DFT code, r²SCAN DFPT Γ-point phonons, permittivity and Born charges with their ground state (12 atoms, 80 k-points, 6×6×6 k-mesh for the density and further k-points of its own for the field's response): 5.8 min on 16 vCPUs (AMD EPYC).", "pydefect, finite-size charge corrections, 9 runs: 2 to 3 s each on 4 vCPUs (AMD EPYC), summing to 20 s.", "Its runs, timed or not, include those on the perfect crystal, and any on an element, but not those behind its hull of competing phases."]}}